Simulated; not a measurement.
{"property": "core-level binding energies and their shifts (XPS)", "surface": "Si(100)-(2×1), with one Cl on each dimer atom", "species": "HfF4 (hafnium tetrafluoride), after a reaction on the surface. It has become ClF4Hf (with Cl from the slab, bonded to the surface's Si). Within the slab 1 Si–Cl bond opened.", "structure_from": "r²SCAN+rVV10 in our DFT code relaxed it, after a search with a learned potential. That search was for the whole adsorbate and met this product on the way, so other products may lie lower, and the barrier to it wasn't calculated. In that functional it lies at -0.79 eV from the clean slab and the free adsorbate.", "series": ["Core levels of the products of the adsorption of compounds of Hf on Si(100)-(2×1), with one Cl on each dimer atom, changing the ligands", "Core levels of the products of the adsorption of the compounds MF4 on Si(100)-(2×1), with one Cl on each dimer atom, changing the central atom M", "Core levels of the products of the adsorption of HfF4 on Si(100), changing how the surface is ended"], "slab": "The slab was cut from the bulk crystal, with 7 atomic layers and an H-capped back. The lowest 2 layers and their H are held. Here its cell has 56 Si, 16 H, 8 Cl, Hf and 4 F in all, on 1.18 nm², which makes 0.85 of the added species per nm².", "definition": "A binding energy is the energy that takes one electron out of that atom's core shell, with the other electrons relaxed and the nuclei held, as in the main line of an X-ray photoelectron spectrum (XPS). It counts from the clean face's vacuum level, with the substrate's own lines held where they are on the clean face, as spectra are aligned in practice. A measured spectrum counts from the sample's Fermi level, and so lies several eV lower, so it's the distances between the lines here, the substrate's included, that compare with one. A shift is this line less the other, so that a positive one is a higher binding energy. Its initial-state part is the change in the depth of the shell's Kohn–Sham level without a hole, and its final-state part is the rest, which is negative where the hole is better screened. Satellites, multiplets and vibrations are left out.", "method": "Plane-wave PAW DFT in VASP 6.6.1, in r²SCAN, HSE06 and PBEsol, all on that one structure, with a cutoff of 450 eV, real-space projectors, Gaussian smearing of 0.05 eV, a shifted 2×2 mesh, and the Coulomb kernel cut off across the vacuum. The PAW files are Si_GW, H, Cl_GW, Hf_sv_GW and F. Each energy is the difference of two self-consistent total energies, with and without the hole (ΔSCF). The hole is spherical and has no spin, and the rest of the core is frozen. The runs have no spin. The electron leaves the slab. Our own classical correction turns the thin slab, with a hole in every cell, into a thick solid with one hole. It treats the hole as a charge in a layered dielectric (after Komsa and Pasquarello, Phys. Rev. Lett. 110, 095505, 2013), whose permittivity is the slab's own answer to a field in r²SCAN. With a hole the bands' fillings are held, with few or no empty bands, so VASP's warnings of too few bands and of their order are expected. The energy is minimised until a step gains under 3 meV, or for at most 16 steps (twice, if those still gain over 30), in PBEsol from the ground state's orbitals, and then in each other functional from the last one's. That aims at the state which grows out of the ground state, though where the hole pulls an empty level down, electrons can drift into it. HSE06 took one point of that mesh, plus r²SCAN's change from there to the whole mesh. Charges are Bader's, from critic2, and count the hole's own. They're only a rough guide to a shift, since a hole makes its atom's basin swell, and the border between two atoms of one element moves easily. So a species' gain of Bader electrons overstates what the hole draws from the slab, most of all where its atom is bonded to the surface. A bond here is a distance within about 0.4 Å of the sum of two covalent radii.", "scale": "The calculation gives only differences, so each functional is made to match one measured line of each element, which no shift depends on: Hf 4f7/2 at 14.2 eV from the Fermi level in hafnium (as given by the X-Ray Data Booklet), with HSE06 made to match r²SCAN on HfCl4 gas instead; F 1s at 694.31 eV in HF gas (as given by Beach, 1985); Si 2p3/2 at 107.1 eV in SiH4 gas (our estimate from the 107.3 eV that Ozaki et al., 2016 give for Si 2p, which we take for the doublet's centre); Cl 2p3/2 at 207.39 eV in HCl gas (as given by Beach, 1985). ", "known_errors": "Our lab check was on bare and ended faces of Si, Ge, diamond and SiC, small organic molecules on Si and Ge, and bare III–V faces. r²SCAN missed 31 measured shifts between two lines of one element in one sample by 0.12 eV on average, or 25% of their mean size (HSE06 by 0.12 eV and PBEsol by 0.14 eV), and by 0.6 at most, and had the right sign in 24 of the 25 of 0.2 eV or more. It missed 6 distances between lines of unlike elements by 0.17 eV on average, or 0.06% (HSE06 by 0.16 eV and PBEsol by 0.24 eV), and by 0.3 at most. In a change of those from one species or surface to another it missed by 0.23 eV, or 25% of the changes' mean size. That met our own marks. It had no case like this one, with such a species on this sort of substrate, so these values' errors may be larger. A transition metal's own line in a compound is less sure: r²SCAN missed 6 measured shifts of Ti, Cr, Fe and Co between gases by 0.45 eV on average, or 18% (HSE06 by 0.30 eV). The scale of Hf is set in a metallic crystal, and carries over to other materials less well. On such scales r²SCAN's binding energies of gases were off from measurements by -0.1 to +0.1 eV for Sn, -1.2 to -0.3 eV for Ti, -1.1 to -0.3 eV for Cr, +0.3 to +0.4 eV for Fe and +0.2 to +0.9 eV for Co (at most 0.3%), and no other element was tested. A distance between such a line and another element's has that error too, and shifts between like compounds should be surer. On the molecules by which we chose the PAW files, r²SCAN's shifts differed on average from those of all-electron PySCF, whose whole core relaxes, by 0.04 eV for Hf (2%; 3 molecules; 0.25 eV in the final-state part alone), 0.03 eV for F (3%; 8 molecules; 0.01 eV in the final-state part alone), 0.18 eV for Si (7%; 6 molecules; 0.11 eV in the final-state part alone) and 0.09 eV for Cl (3%; 7 molecules; 0.03 eV in the final-state part alone). In tests on a few insulators and semiconductors, a line moved by 0.03 eV on average and 0.16 at most with the holes twice as far apart, at the same coverage (21 holes, in PBEsol); by 0.03 eV on average and 0.10 at most with a thicker slab (9 holes, in PBEsol); by 0.01 eV on average and 0.08 at most with a finer k-mesh (15 holes, in PBEsol); by 0.03 eV on average and 0.13 at most with a cutoff of 600 eV and exact projectors (9 holes, in r²SCAN). No shift of a surface species from a free molecule was checked against measurements, and such a one also has the error of the face's vacuum level. The lines are for this coverage, and include the field of the species in the other cells. In three PBEsol tests outside metals, a quarter of the coverage moved a line by 0.14 to 0.37 eV, or 14 to 27% of the species' change to the vacuum level. A line also depends on its structure: bonds 0.02 Å shorter moved one molecule's Hf 4f by 0.22 eV.", "substrate": {"about": "Its own lines are of a hole on one atom near the clean slab's middle, which is only 6 Å under its outermost atoms, moved by their initial-state shifts to the mean of that element's atoms there.", "binding_energy_eV": {"Si 2p3/2": {"r²SCAN": 104.93, "HSE06": 105.07, "PBEsol": 105.01}}, "standard_deviation_of_those_atoms'_levels_in_r²SCAN_eV": {"Si": 0.14}, "electronic_permittivity_in_the_slab's_middle_in_r²SCAN": 11.3, "change_of_the_vacuum_level_from_the_clean_face's_in_r²SCAN_eV": 0.53}, "lines": [{"line": "Hf 4f7/2", "atom": "Hf1", "which_is": "Hf in F4Hf, bonded to 4 F, and to Cl of the surface", "atoms_like_it_with_itself": 1, "bond_lengths_ang": {"F": [1.88, 1.89, 1.95, 2.36], "surface Cl": [2.34]}, "height_over_the_clean_face's_outermost_heavy_atom_ang": 1.0, "doubt": "Its energy was slow to settle, probably as electrons drifted into a level that the hole pulls down. So every functional's value may include some or all of that transfer, and a measured line may be split, or lie higher. ", "binding_energy_eV": {"r²SCAN": 22.95, "HSE06": 23.0, "PBEsol": 22.51}, "shifts": [{"from": "free HfF4's Hf bonded to 4 F", "eV": {"r²SCAN": -2.26, "HSE06": -2.28, "PBEsol": -2.35}, "initial-state_part_in_r²SCAN_eV": -0.22, "final-state_part_in_r²SCAN_eV": -2.04}], "in_r²SCAN": {"bader_charge_without_and_with_the_hole_e": [2.63, 2.81], "species'_gain_of_bader_electrons_with_the_hole": 0.42, "correction_for_the_hole's_images_already_included_eV": 3.09}}, {"line": "F 1s", "atom": "F2", "which_is": "F in F4Hf, bonded to Hf, and to Si of the surface", "atoms_like_it_with_itself": 1, "bond_lengths_ang": {"Hf": [2.36], "surface Si": [1.65]}, "height_over_the_clean_face's_outermost_heavy_atom_ang": -0.4, "binding_energy_eV": {"r²SCAN": 691.97, "HSE06": 691.92, "PBEsol": 691.8}, "shifts": [{"from": "free HfF4's F bonded to Hf", "eV": {"r²SCAN": -0.62, "HSE06": -0.67, "PBEsol": -0.82}, "initial-state_part_in_r²SCAN_eV": 1.5, "final-state_part_in_r²SCAN_eV": -2.12}], "in_r²SCAN": {"bader_charge_without_and_with_the_hole_e": [-0.87, -0.09], "species'_gain_of_bader_electrons_with_the_hole": 0.22, "correction_for_the_hole's_images_already_included_eV": 2.7}}, {"line": "F 1s", "atom": "F3", "which_is": "F in F4Hf, bonded to Hf", "atoms_like_it_with_itself": 3, "bond_lengths_ang": {"Hf": [1.89]}, "height_over_the_clean_face's_outermost_heavy_atom_ang": 1.4, "binding_energy_eV": {"r²SCAN": 690.27, "HSE06": 690.24, "PBEsol": 690.25}, "shifts": [{"from": "free HfF4's F bonded to Hf", "eV": {"r²SCAN": -2.33, "HSE06": -2.35, "PBEsol": -2.37}, "initial-state_part_in_r²SCAN_eV": -0.58, "final-state_part_in_r²SCAN_eV": -1.75}], "in_r²SCAN": {"bader_charge_without_and_with_the_hole_e": [-0.67, 0.06], "species'_gain_of_bader_electrons_with_the_hole": 0.21, "range_of_the_like_atoms'_initial-state_shifts_from_this_one_eV": [-0.03, 0.25], "correction_for_the_hole's_images_already_included_eV": 3.09}}, {"line": "Si 2p3/2", "atom": "Si4", "which_is": "surface Si bonded to 3 Si, and to F of the species", "atoms_like_it_with_itself": 1, "bond_lengths_ang": {"Si": [2.34, 2.35, 2.4], "species F": [1.65]}, "height_over_the_clean_face's_outermost_heavy_atom_ang": -2.0, "binding_energy_eV": {"r²SCAN": 106.21, "HSE06": 106.37, "PBEsol": 106.16}, "shifts": [{"from": "the substrate's own line", "eV": {"r²SCAN": 1.29, "HSE06": 1.3, "PBEsol": 1.16}, "initial-state_part_in_r²SCAN_eV": 0.94, "final-state_part_in_r²SCAN_eV": 0.35}], "in_r²SCAN": {"bader_charge_without_and_with_the_hole_e": [0.68, -0.33], "correction_for_the_hole's_images_already_included_eV": 2.5}}, {"line": "Cl 2p3/2", "atom": "Cl5", "which_is": "surface Cl bonded to Hf of the species", "atoms_like_it_with_itself": 1, "bond_lengths_ang": {"species Hf": [2.34]}, "height_over_the_clean_face's_outermost_heavy_atom_ang": 2.1, "binding_energy_eV": {"r²SCAN": 204.15, "HSE06": 204.19, "PBEsol": 204.15}, "in_r²SCAN": {"bader_charge_without_and_with_the_hole_e": [-0.61, 0.12], "correction_for_the_hole's_images_already_included_eV": 3.22}}], "agreement_of_the_functionals": {"shifts_whose_sign_they_agree_on": 4, "shifts_whose_sign_they_disagree_on": 0, "their_mean_span": "0.12 eV, or 7% of the shifts' mean size"}, "clean_face's_top_atoms'_binding_energies_in_r²SCAN_eV": ["Cl bonded to Si, 0.0 Å deep: 204.56", "Si bonded to Cl and 3 Si, 1.9 Å deep: 105.80", "Si bonded to 4 Si, 3.2 Å deep: 104.85"], "structure": {"about": "In Å, with z along the outward normal. The atoms with lines are numbered, and the rest of the species and the slab's nearest atoms follow.", "cell_ang": [[10.872, 0.0, 0.0], [0.0, 10.872, 0.0], [0.0, 0.0, 23.0]], "atoms": ["Hf1 0.00 0.00 0.00", "F2 1.81 -0.35 -1.48", "F3 1.05 1.51 0.41", "Si4 2.05 -0.79 -3.05", "Cl5 1.01 -1.81 1.07", "F -1.55 0.20 1.04", "F -0.72 -0.15 -1.80", "Si 2.92 1.03 -4.22", "Si 0.17 -1.69 -4.14", "Si 3.72 -2.52 -2.98", "Cl -1.41 2.72 -0.94", "Cl -1.39 -3.14 -1.04", "Cl -4.02 -0.25 -1.00", "Si -2.66 1.15 -4.14", "Si 4.21 -0.29 -5.68", "Si 1.46 -2.99 -5.64", "Cl 4.12 2.40 -1.06", "Si -1.79 2.99 -2.96", "Cl 4.16 -2.95 -1.03", "Si -0.76 -3.52 -2.97"]}, "run_times": ["the ground state of a slab in VASP, in PBEsol and then r²SCAN, with its answer to a field (85 atoms): 632 s on 16 vCPUs (AMD EPYC).", "the ground state of a slab in VASP, in PBEsol and then r²SCAN and then HSE06 (85 atoms): 645 s on 16 vCPUs (AMD EPYC).", "a core hole of a slab in VASP, in PBEsol and then r²SCAN, 5 runs (85 atoms): 268 to 395 s each on 16 vCPUs (AMD EPYC, Intel Xeon).", "a core hole of a slab in VASP, in PBEsol and then r²SCAN and then HSE06, 5 runs (85 atoms): 477 to 897 s each on 16 vCPUs (AMD EPYC, Intel Xeon)."]}